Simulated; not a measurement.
{"formula": "Ti3Ta2Mo3", "space_group": "Immm", "property": "optical response and colour of a metal", "method": {"name": "r²SCAN", "program": "dft", "known_error": "In our tests on 21 metals, its reflectance near 633 nm missed the measured one by 4 percentage points in the median, but by 19 to 28 in copper, TiN and AuAl₂, and in an earlier test by 38 in VN."}, "notes": ["The spectrum is that of independent particles, without local fields or spin–orbit coupling. The free electrons' damping isn't calculated, but taken as 0.1 eV. The transitions between bands are smeared by 0.1 eV, and their lifetimes, which would smooth peaks and dips, are left out.", "A reflectance is a flat surface's at normal incidence, and the colour is that of its mirror reflection in daylight. They and ε are means over polarisations. The film is free-standing and has that mean ε, and the sunlight is AM1.5G. The sphere is far smaller than the wavelength, and a value for a range is a mean over photon energy.", "The lowest plasmon is taken as the first energy at which ε₁ rises through zero with an ε₂ under 2, or under 5 if that zero is sharp. The strongest peak of energy loss can lie far higher. Over 8 eV ε₁ often grazes zero, so the plasmon can be many eV wide, and another zero could have counted. Its energy hasn't been tested against measurement."], "values": {"unscreened_plasma_energy_of_free_electrons_eV": 5.52, "least_unscreened_plasma_energy_over_polarisations_eV": 5.13, "polarisation_of_plasmon_and_onset": "along a", "lowest_plasmon_eV": 11.31, "interband_onset_eV": null, "reflectance_percent": {"450 nm": 54, "550 nm": 57, "633 nm": 59, "650 nm": 59}, "permittivity_at_633_nm": {"ε1": -2.0, "ε2": 24}, "interband_ε2": {"0.5 eV": 119, "0.75 eV": 61, "1 eV": 39, "1.25 eV": 28, "1.5 eV": 23, "2 eV": 23, "3 eV": 17, "5 eV": 17}, "plasmonic_quality_−ε1/ε2_at_633_nm": 0.08, "colour_CIELAB": {"L*": 80, "a*": 0, "b*": 3, "C*": 3}, "sunlight_absorbed_by_an_opaque_piece_percent": 34, "daylight_through_a_10_nm_film_percent": 19, "width_of_hyperbolic_range_eV": 0.0, "absorption_of_a_small_sphere_in_water_um2_per_um3": {"400 to 700 nm": 13, "700 to 1350 nm": 4.4}, "mean_interband_ε2_from_800_to_2500_nm": 47}, "structure": {"cell": {"a": 3.248, "b": 4.701, "c": 17.267}, "sites": [["Ti", "2a", 0, 0, 0], ["Ti", "4j", 0.5, 0, 0.3822], ["Ta", "4i", 0, 0, 0.2426], ["Mo", "2c", 0.5, 0.5, 0], ["Mo", "4j", 0.5, 0, 0.1229]], "relaxed_in": "r²SCAN", "starting_structure": "a calculated one from the Alexandria database"}, "ground_state": {"method": "r²SCAN", "program": "dft", "energy_above_hull_meV_per_atom": 94, "magnetic_order": "none"}, "notes_on_the_results": {"notes": ["The free electrons' plasma energy is 5.52 eV (6.2 along a, 5.2 along b and 5.1 along c). The plasmon is given for light polarised along a, where the crystal conducts best. That polarisation's ε₁ first rises through zero at 2.32 eV, but with an ε₂ of 20 that is too damped to count as a plasmon. The lowest zero that is sharp, or has little loss, is the plasmon at 11.31 eV.", "For light polarised along a, the ε₂ of the transitions between bands is already over 1 at 0.3 eV, the lowest energy that is looked at, so no onset is given. A clear window, in which it stays under 1 just above the plasmon, is looked for only where the plasmon lies under 5 eV.", "At 633 nm, by axis, ε is −1.8 + 22i along a, −6.5 + 19i along b and 2.3 + 30i along c. Depending on the polarisation, it reflects 57% along a, 60% along b and 59% along c, a contrast of 4 points by the unrounded values.", "The absorption of a small sphere of it in water has no strong, clear peak between 0.5 and 5 eV, but rises to 31 μm² per μm³ by 5 eV. The sphere's plasmon needs ε₁ near −3.5 and a small ε₂.", "From 1.69 eV to 2.10 eV, ε₁ is negative for one polarisation and positive for another, and that is the widest of several such stretches. But to count as hyperbolic it has to be larger in size than ε₂ in both, and no such range is 0.05 eV wide. Within that stretch it comes nearest at 1.84 eV, where ε is −2.8 + 21i along a, −7.8 + 20i along b and 3.1 + 28i along c."]}, "run_times": {"this_property": ["r²SCAN single point with independent-particle optics (8 atoms, 480 k-points, 240-point k-mesh for the optics, 135 bands, k·p interpolation between the k-points): 1.8 min on 4 vCPUs (Intel Xeon)."]}}